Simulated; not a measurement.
{"formula": "Cs2NaInBi2", "space_group": "Ibam", "property": "refractive index and optical absorption", "method": {"name": "r²SCAN+rVV10 by independent particles, moved to HSE06's gap, without excitons, local fields, phonons or spin–orbit coupling", "program": "dft", "known_error": "In our test on PbTe, whose gap spin–orbit coupling nearly closes, this method falsely made it a solar cell of 28% efficiency."}, "notes": ["If p, d or f levels of Bi form a band edge, spin–orbit coupling mixes them, which can shrink the spread between polarisations.", "The onsets share the error of HSE06's gap. In our tests on 56 compounds of Tl, Pb or Bi, HSE06 without spin–orbit coupling missed the measured gap by 0.5 eV on average, and was usually too wide.", "The remaining notes are on the crystal's structure and ground state.", "The ground state's two gaps alone don't show whether spin–orbit coupling has inverted the bands.", "Without spin–orbit coupling, the gap in r²SCAN+rVV10 of a compound of Pb, Bi or Po can be far wider than the real one, as it is in PbTe and Bi₂Te₃.", "With spin–orbit coupling a gap in r²SCAN+rVV10 is usually too narrow, unless the bands are inverted, so it needn't be nearer the real one than the gap without."], "caution": "Some of these results are doubtful; see the notes after them.", "structure": {"cell": {"a": 7.504, "b": 17.389, "c": 7.456}, "sites": [["Cs", "8j", 0.2362, 0.17, 0], ["Na", "4a", 0, 0, 0.25], ["In", "4b", 0.5, 0, 0.25], ["Bi", "8j", 0.2207, 0.4041, 0]], "relaxed_in": "r²SCAN+rVV10", "starting_structure": "a calculated one from the Alexandria database"}, "values": {"refractive_index_at_long_wavelengths": 3.11, "electronic_permittivity": 9.65, "refractive_index_at_589_nm": 3.62, "refractive_index_at_589_nm_by_polarisation": {"along a": 3.52, "along b": 3.24, "along c": 4.05}, "birefringence_at_long_wavelengths": 0.304, "birefringence_at_589_nm": 0.803, "abbe_number": null, "onset_of_direct_absorption_at_1_per_μm_eV": 1.01, "onset_above_band_gap_eV": 0.23, "onset_of_direct_absorption_at_10_per_μm_eV": 1.64, "direct_absorption_at_589_nm_per_μm": 23, "efficiency_of_an_ideal_solar_cell_0.5_μm_thick_by_direct_absorption_percent": 22.1}, "ground_state": {"method": "r²SCAN+rVV10", "program": "dft", "energy_above_hull_meV_per_atom": 0, "magnetic_order": "none"}, "notes_on_the_results": {"notes": ["Spin–orbit coupling takes much of HSE06's gap, so this spectrum, which lacks it, may be far from the real one.", "Every transition is moved up by 0.14 eV, which makes the least direct gap 0.88 eV, as in HSE06. The band gap in HSE06 is 0.78 eV, and without phonons nothing is absorbed between the two.", "The transition across r²SCAN+rVV10's least direct gap, at Γ, is allowed: its Kane energy 2|p|²/m is 2.38 eV, as a mean over polarisations (7.2 along a, 0.00 along b and 0.00 along c). Another strong transition lies only 0.12 eV higher, and isn't counted.", "Some polarisation reaches 1 per μm at 0.91 eV, and at 1.23 eV all of them do, a spread of 0.32 eV. By axis, it is first reached at 0.91 eV along a, 1.23 eV along b and 1.03 eV along c.", "Up to 8 eV, the mean ε₂, smoothed by 0.1 eV, has a peak of 14 at 3.4 eV.", "Light of 589 nm lies above the direct gap, so the index there is the real part of a complex one, which we haven't tested and which can change fast with the wavelength. The mean index doesn't rise from 656 nm to 486, where it is 3.69 and 3.22, so it has no Abbe number.", "Sunlight (AM1.5G) offers 55.4 mA/cm² above the band gap of 0.78 eV, of which a film 500 nm thick on a mirror, with no reflection at its front, absorbs 48.0 by direct transitions. With only the radiative loss of a perfect absorber with that gap, a film's efficiency would be 22.1%.", "Spin–orbit coupling, which is left out, narrows the least direct gap by 0.58 eV, and may move the onsets by as much. A solar cell's efficiency could be far from this one.", "Spin–orbit coupling may invert these bands, which would make this spectrum's edge false."]}, "run_times": {"this_property": ["HSE06 single point with band energies (12 atoms, 32 k-points, bands at 5 k-points): 23 s on 32 vCPUs (Intel Xeon).", "r²SCAN+rVV10 single point with independent-particle optics (12 atoms, 64 k-points, 151 bands, k·p interpolation between the k-points): 2.4 min on 4 vCPUs (Intel Xeon).", "r²SCAN+rVV10 single point with independent-particle optics (12 atoms, 64 k-points, 1 k-point for the optics, 22 empty bands): 62 s on 4 vCPUs (Intel Xeon).", "Together these used 26 vCPU-minutes."]}}